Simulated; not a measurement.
{"property": "adsorption energy beyond DFT", "adsorbate": "EtOH", "adsorbate_name": "ethanol", "adsorbate_formula": "C2H6O", "surface": "bare monoclinic HfO₂(-111)", "series": ["Adsorption of water and the alcohols, ROH, on bare monoclinic HfO₂(-111), changing the group R", "Adsorption of ethyl compounds, EtX, on bare monoclinic HfO₂(-111), changing the head group X", "Adsorption of EtOH on bare oxides, changing the oxide", "Adsorption of EtOH on bare HfO₂, changing its form and face", "Adsorption of EtOH on monoclinic HfO₂(-111), changing how the surface is ended"], "definition": "The energy of the slab with one adsorbate, less those of the relaxed clean slab and the free adsorbate, so that a negative one means binding. It has no zero-point, thermal or spin–orbit term.", "slab": "The slab was cut from the bulk crystal, with 3 trilayers, of which the lowest is held. Its back is bare and relaxed. Its cell has 72 O and 36 Hf, and one adsorbate on one side, which is 0.76 per nm².", "structures": "A value beyond DFT is from single points on r²SCAN+rVV10's lattice and structures, and not at its own minimum. The structure with the adsorbate is the lowest found in which it stays whole, from poses that learned potentials proposed. Its O is bonded to 1 Hf of the surface. It donates 1 hydrogen bond.", "methods": {"RPA": "Exact exchange and the RPA's correlation on PBEsol's orbitals, with PAW, cutoffs of 570 eV for the orbitals and 200 eV for the response, and the DFT code's own corrections for that cutoff and for the mesh. It takes the whole slab, without spin, in a cell 24 Å high, with the Γ point, and the free adsorbate in a box. rSE adds renormalised single excitations.", "the functionals": "Plane-wave PAW DFT, with a dipole correction and Gaussian smearing of 0.01 eV, extrapolated to none. r²SCAN+rVV10 relaxed the slabs at a cutoff of 570 eV with the Γ point. rev-vdW-DF2, RPBE-D3, HSE06-D3 and ωB97M-V are self-consistent single points on those structures, at 510 eV (570 for ωB97M-V). D3 is the dftd3 library's, with zero damping for RPBE and Becke–Johnson damping for HSE06. The free adsorbate is in a box, at Γ, relaxed from a conformer that the learned potential OrbMol chose. The DFT code's cutoffs are the middle of a smooth edge, and its single points have its search for lower electronic states. The slab's runs have no spin, and that with the adsorbate was tested for a magnetic state."}, "known_errors": {"beyond DFT": "This sort of face and adsorbate is unchecked against measurements. Against 13 measured energies of small molecules on bare TiO₂, RPA+rSE erred by 0.23 eV (29%) on average, nearly all by binding too strongly, which missed our marks; RPA erred by 0.06 eV (8%) on average, which met our marks; r²SCAN+rVV10 erred by 0.14 eV (18%) in the same cases. rSE can overshoot in bonds to a metal with an empty d shell. In 76 adsorptions on covalent faces, mostly weak ones (with a median of 0.4 eV), correcting a cluster to CCSD(T) moved RPA+rSE by 0.03 eV (6%) on average, and the RPA alone lay 0.09 eV (17%) from the result. In tests of convergence alone, a finer mesh or a higher response cutoff moved the RPA by 0.01 eV (1%) on average.", "the functionals": "Against 25 measured energies of small molecules on bare MgO, TiO₂ and ZnO, r²SCAN+rVV10 passed our check. It missed them by 0.12 eV on average (20% of their mean), always binding too strongly, and changes between like cases by 0.08 eV (23%). The other methods' errors in the energies were 9% in rev-vdW-DF2, 17% in RPBE-D3, 24% in HSE06-D3 and 19% in ωB97M-V. In 76 adsorptions of molecules on silicon and, less often, its oxide and nitride, mostly weak ones, the mean differences from our values corrected to CCSD(T) were 8% (0.05 eV) for r²SCAN+rVV10, 10% for rev-vdW-DF2, 12% for ωB97M-V, 15% for RPBE-D3 and 17% for HSE06-D3. In 70 random cases, two searches that were at least as thorough as this one differed by over 0.05 eV in five (by up to 1.2 eV, or about 50%), and in a sixth only one of them found a minimum with the molecule whole. So a lower structure is missed in a few per cent or more. In 25 cases, 1.3 to 2 times the area moved the energy by 0.02 eV on average (1%), and 0.19 at most. In 27 cases on nine crystalline faces, a slab half as thick again moved it by 0.01 eV on average (1%) and 0.08 at most, but on rutile TiO₂(110) the thickness moved it by up to 0.3 eV (12%)."}, "adsorption_energy_eV": {"RPA+rSE": -1.58, "RPA": -1.39, "r²SCAN+rVV10": -1.62, "rev-vdW-DF2": -1.42, "RPBE-D3": -1.26, "HSE06-D3": -1.58, "ωB97M-V": -1.61}, "agreement": "All the methods agree on the sign.", "parts_of_RPA+rSE_eV": {"without_correlation": -0.48, "RPA_correlation": -0.91, "single_excitations": -0.19}, "structure": {"about": "In Å, from the slab's nearest atom, with z along the outward normal.", "cell_ang": [[11.87, 0.0, 0.0], [-4.945, 11.033, 0.0], [0.0, 0.0, 30.0]], "adsorbate": ["C 2.22 3.50 2.32", "C 2.00 2.09 1.85", "O 1.20 2.10 0.67", "H 1.28 4.00 2.52", "H 2.76 4.09 1.56", "H 2.83 3.52 3.23", "H 2.96 1.59 1.65", "H 1.47 1.50 2.61", "H 0.70 1.18 0.50"], "nearest_atoms_of_the_slab": ["O 0.00 0.00 0.00", "Hf 1.60 2.89 -1.35", "O -0.42 2.33 -1.34", "O 3.60 2.49 -0.66", "Hf -1.62 0.72 -0.98", "O 2.03 0.91 -1.96", "Hf 1.04 -1.00 -1.47", "O 3.54 6.28 -0.46", "O 0.47 4.67 -1.04", "Hf 4.69 4.38 -0.94", "Hf 4.09 0.46 -1.19", "O 2.88 -1.07 -0.45", "O -0.71 -0.22 -2.48", "O 2.79 4.47 -2.13", "O -2.73 2.60 -0.44", "O 6.22 3.54 -0.02", "Hf -1.54 4.12 -1.22"]}, "run_times": ["the RPA on PBEsol's orbitals, in the DFT code (117 atoms): 73 s on one H200.", "the RPA on PBEsol's orbitals, in the DFT code (108 atoms): 78 s on one H100.", "the RPA on PBEsol's orbitals, for the free adsorbate, in the DFT code (9 atoms): 27 s on one H100."]}